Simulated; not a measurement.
{"series": "Sn adatoms at a close-packed step of metals' fcc (100) faces", "what_changes": "the substrate's metal", "about": "These values are gathered from the members' own records, and the series may have further members that aren't given here. A pair of members is compared in the methods that have both. The methods disagree on it if two put it in opposite orders, each by more than any stated margin, and it's otherwise too close to tell if one is within that margin. Signs are counted likewise. A percentage is null where the mean size is within the margin. Agreement between methods doesn't show that they're right.", "quantities": [{"quantity": "barrier for hopping along the step's foot, in eV", "methods_and_checks": ["Plane-wave PAW in the DFT code. Sites and paths were searched on a learned potential that was corrected to each member's first method, and were converged in every semilocal one, while any hybrid's values are single points. The steps lie only four to six rows apart, and wider terraces weren't tried. That, the slab's thinness and its k-mesh can each move a small value by a large part of itself. A barrier for hopping is the highest saddle on the lowest route that was found from the adatom's lowest site to a copy of it, less that site's energy. Against 5 measured barriers along steps, r²SCAN+rVV10's median error is 35% (0.27 eV), and against 10 measured Ehrlich–Schwoebel barriers it is 0.15 eV (120% of their mean size), with 0.68 eV the worst. PBEsol's are 39% and 136%, and RPBE's 30% and 98%. Always guessing the median measured value would err by 18% and 0.05 eV (44%), so both miss our marks. It was noticed afterwards that one measured descent probably counts from a trap at the step's brink. Counted so, r²SCAN+rVV10's median error falls to 0.10 eV (85%), which still misses. Real steps have kinks, at which descent can be easier."], "members": [{"member": "fcc Co(100)", "RPBE": 0.206, "r²SCAN+rVV10": 0.236}, {"member": "Ni(100)", "RPBE": 0.272, "r²SCAN+rVV10": 0.385}, {"member": "Cu(100)", "r²SCAN+rVV10": 0.229, "PBEsol": 0.225, "RPBE": 0.191}, {"member": "Rh(100)", "note": "Its own record lists a doubt.", "PBEsol": 0.512, "r²SCAN+rVV10": 0.536, "RPBE": 0.446}, {"member": "Pd(100)", "note": "Its own record lists a doubt.", "PBEsol": 0.491, "r²SCAN+rVV10": 0.498, "RPBE": 0.429}, {"member": "Ag(100)", "r²SCAN+rVV10": 0.323, "PBEsol": 0.334, "RPBE": 0.288}, {"member": "Ir(100)", "r²SCAN+rVV10": 0.572, "PBEsol": 0.549, "RPBE": 0.483}, {"member": "Pt(100)", "note": "Its own record lists a doubt.", "r²SCAN+rVV10": 0.491, "PBEsol": 0.482, "RPBE": 0.414}, {"member": "Au(100)", "r²SCAN+rVV10": 0.395, "PBEsol": 0.409, "RPBE": 0.335}], "agreement": {"margin": 0.02, "r²SCAN+rVV10 against RPBE": {"on_each_member's_sign": {"agree": 9, "disagree": 0}, "on_each_pair's_order": {"agree": 31, "disagree": 0, "too_close_to_tell": 5}, "mean_difference": 0.0668, "mean_absolute_difference_as_percent_of_the_mean_size": 19.6, "mean_absolute_difference_in_changes_between_members_as_percent_of_their_mean_size": 26.5}, "PBEsol against RPBE": {"on_each_member's_sign": {"agree": 7, "disagree": 0}, "on_each_pair's_order": {"agree": 19, "disagree": 0, "too_close_to_tell": 2}, "mean_difference": 0.0594, "mean_absolute_difference_as_percent_of_the_mean_size": 16.1, "mean_absolute_difference_in_changes_between_members_as_percent_of_their_mean_size": 13.1}}}, {"quantity": "Ehrlich–Schwoebel barrier, by a hop, in eV", "methods_and_checks": ["Plane-wave PAW in the DFT code. Sites and paths were searched on a learned potential that was corrected to each member's first method, and were converged in every semilocal one, while any hybrid's values are single points. The steps lie only four to six rows apart, and wider terraces weren't tried. That, the slab's thinness and its k-mesh can each move a small value by a large part of itself. An Ehrlich–Schwoebel barrier is the descent's saddle less that of the terrace's hop. Against 5 measured barriers along steps, r²SCAN+rVV10's median error is 35% (0.27 eV), and against 10 measured Ehrlich–Schwoebel barriers it is 0.15 eV (120% of their mean size), with 0.68 eV the worst. PBEsol's are 39% and 136%, and RPBE's 30% and 98%. Always guessing the median measured value would err by 18% and 0.05 eV (44%), so both miss our marks. It was noticed afterwards that one measured descent probably counts from a trap at the step's brink. Counted so, r²SCAN+rVV10's median error falls to 0.10 eV (85%), which still misses. Real steps have kinks, at which descent can be easier."], "members": [{"member": "fcc Co(100)", "RPBE": 0.309, "r²SCAN+rVV10": 0.257}, {"member": "Ni(100)", "RPBE": 0.353, "r²SCAN+rVV10": 0.592}, {"member": "Cu(100)", "r²SCAN+rVV10": 0.426, "PBEsol": 0.418, "RPBE": 0.333}, {"member": "Rh(100)", "note": "Its own record lists a doubt.", "PBEsol": 0.427, "r²SCAN+rVV10": 0.469, "RPBE": 0.35}, {"member": "Pd(100)", "note": "Its own record lists a doubt.", "PBEsol": 0.354, "r²SCAN+rVV10": 0.408, "RPBE": 0.291}, {"member": "Ag(100)", "r²SCAN+rVV10": 0.382, "PBEsol": 0.367, "RPBE": 0.303}, {"member": "Ir(100)", "r²SCAN+rVV10": 0.366, "PBEsol": 0.331, "RPBE": 0.279}, {"member": "Pt(100)", "note": "Its own record lists a doubt.", "r²SCAN+rVV10": 0.268, "PBEsol": 0.241, "RPBE": 0.185}, {"member": "Au(100)", "r²SCAN+rVV10": 0.164, "PBEsol": 0.18, "RPBE": 0.094}], "agreement": {"margin": 0.02, "r²SCAN+rVV10 against RPBE": {"on_each_member's_sign": {"agree": 9, "disagree": 0}, "on_each_pair's_order": {"agree": 25, "disagree": 1, "too_close_to_tell": 10}, "mean_difference": 0.0928, "mean_absolute_difference_as_percent_of_the_mean_size": 37.6, "mean_absolute_difference_in_changes_between_members_as_percent_of_their_mean_size": 84.3}, "PBEsol against RPBE": {"on_each_member's_sign": {"agree": 7, "disagree": 0}, "on_each_pair's_order": {"agree": 18, "disagree": 0, "too_close_to_tell": 3}, "mean_difference": 0.069, "mean_absolute_difference_as_percent_of_the_mean_size": 26.3, "mean_absolute_difference_in_changes_between_members_as_percent_of_their_mean_size": 16.0}}}, {"quantity": "Ehrlich–Schwoebel barrier, by exchange, in eV", "methods_and_checks": ["Plane-wave PAW in the DFT code. Sites and paths were searched on a learned potential that was corrected to each member's first method, and were converged in every semilocal one, while any hybrid's values are single points. The steps lie only four to six rows apart, and wider terraces weren't tried. That, the slab's thinness and its k-mesh can each move a small value by a large part of itself. An Ehrlich–Schwoebel barrier is the descent's saddle less that of the terrace's hop. Against 5 measured barriers along steps, r²SCAN+rVV10's median error is 35% (0.27 eV), and against 10 measured Ehrlich–Schwoebel barriers it is 0.15 eV (120% of their mean size), with 0.68 eV the worst. PBEsol's are 39% and 136%, and RPBE's 30% and 98%. Always guessing the median measured value would err by 18% and 0.05 eV (44%), so both miss our marks. It was noticed afterwards that one measured descent probably counts from a trap at the step's brink. Counted so, r²SCAN+rVV10's median error falls to 0.10 eV (85%), which still misses. Real steps have kinks, at which descent can be easier."], "members": [{"member": "fcc Co(100)", "RPBE": 0.538, "r²SCAN+rVV10": 0.405}, {"member": "Ni(100)", "RPBE": 0.456, "r²SCAN+rVV10": 0.581}, {"member": "Cu(100)", "r²SCAN+rVV10": -0.008, "PBEsol": -0.001, "RPBE": -0.057}, {"member": "Rh(100)", "note": "Its own record lists a doubt.", "PBEsol": 0.734, "r²SCAN+rVV10": 0.649, "RPBE": 0.642}, {"member": "Pd(100)", "note": "Its own record lists a doubt.", "PBEsol": -0.163, "r²SCAN+rVV10": -0.139, "RPBE": -0.183}, {"member": "Ag(100)", "r²SCAN+rVV10": -0.252, "PBEsol": -0.246, "RPBE": -0.275}, {"member": "Pt(100)", "note": "Its own record lists a doubt.", "r²SCAN+rVV10": 0.308, "PBEsol": 0.365, "RPBE": 0.298}, {"member": "Au(100)", "r²SCAN+rVV10": -0.107, "PBEsol": -0.106, "RPBE": -0.168}], "agreement": {"margin": 0.02, "r²SCAN+rVV10 against RPBE": {"on_each_member's_sign": {"agree": 7, "disagree": 0, "too_close_to_tell": 1}, "on_each_pair's_order": {"agree": 26, "disagree": 1, "too_close_to_tell": 1}, "mean_difference": 0.0232, "mean_absolute_difference_as_percent_of_the_mean_size": 17.3, "mean_absolute_difference_in_changes_between_members_as_percent_of_their_mean_size": 18.1}, "PBEsol against RPBE": {"on_each_member's_sign": {"agree": 5, "disagree": 0, "too_close_to_tell": 1}, "on_each_pair's_order": {"agree": 14, "disagree": 0, "too_close_to_tell": 1}, "mean_difference": 0.0543, "mean_absolute_difference_as_percent_of_the_mean_size": 20.1, "mean_absolute_difference_in_changes_between_members_as_percent_of_their_mean_size": 7.8}}}, {"quantity": "energy at the step's foot, from the terrace, in eV", "methods_and_checks": ["Plane-wave PAW in the DFT code. Sites and paths were searched on a learned potential that was corrected to each member's first method, and were converged in every semilocal one, while any hybrid's values are single points. The steps lie only four to six rows apart, and wider terraces weren't tried. That, the slab's thinness and its k-mesh can each move a small value by a large part of itself. It is negative where the step's foot binds the adatom more strongly than the terrace does. It wasn't checked against measurements."], "members": [{"member": "fcc Co(100)", "RPBE": -0.372, "r²SCAN+rVV10": -0.652}, {"member": "Ni(100)", "RPBE": -0.309, "r²SCAN+rVV10": -0.377}, {"member": "Cu(100)", "r²SCAN+rVV10": -0.44, "PBEsol": -0.429, "RPBE": -0.32}, {"member": "Rh(100)", "note": "Its own record lists a doubt.", "PBEsol": -0.39, "r²SCAN+rVV10": -0.402, "RPBE": -0.289}, {"member": "Pd(100)", "note": "Its own record lists a doubt.", "PBEsol": -0.427, "r²SCAN+rVV10": -0.391, "RPBE": -0.309}, {"member": "Ag(100)", "r²SCAN+rVV10": -0.292, "PBEsol": -0.3, "RPBE": -0.179}, {"member": "Ir(100)", "r²SCAN+rVV10": -0.169, "PBEsol": -0.183, "RPBE": -0.08}, {"member": "Pt(100)", "note": "Its own record lists a doubt.", "r²SCAN+rVV10": -0.105, "PBEsol": -0.101, "RPBE": -0.027}, {"member": "Au(100)", "r²SCAN+rVV10": -0.03, "PBEsol": -0.044, "RPBE": 0.038}], "agreement": {"margin": 0.02, "r²SCAN+rVV10 against RPBE": {"on_each_member's_sign": {"agree": 8, "disagree": 1}, "on_each_pair's_order": {"agree": 31, "disagree": 0, "too_close_to_tell": 5}, "mean_difference": -0.112, "mean_absolute_difference_as_percent_of_the_mean_size": 52.6, "mean_absolute_difference_in_changes_between_members_as_percent_of_their_mean_size": 35.6}, "PBEsol against RPBE": {"on_each_member's_sign": {"agree": 6, "disagree": 1}, "on_each_pair's_order": {"agree": 19, "disagree": 0, "too_close_to_tell": 2}, "mean_difference": -0.101, "mean_absolute_difference_as_percent_of_the_mean_size": 57.0, "mean_absolute_difference_in_changes_between_members_as_percent_of_their_mean_size": 12.0}}}, {"quantity": "adsorption energy at the step's foot, in eV", "methods_and_checks": ["Plane-wave PAW in the DFT code. Sites and paths were searched on a learned potential that was corrected to each member's first method, and were converged in every semilocal one, while any hybrid's values are single points. The steps lie only four to six rows apart, and wider terraces weren't tried. That, the slab's thinness and its k-mesh can each move a small value by a large part of itself. An adsorption energy is from the clean slab and the free atom, and is negative where the atom binds. Against 26 measured adsorption energies of metal atoms, nearly all on metals, r²SCAN+rVV10's median error is 26% (0.53 eV; always guessing the measured median gives 15%), and it binds too strongly in 21. That misses our mark of 10%."], "members": [{"member": "fcc Co(100)", "RPBE": -4.058, "r²SCAN+rVV10": -4.889}, {"member": "Ni(100)", "RPBE": -4.32, "r²SCAN+rVV10": -5.251}, {"member": "Cu(100)", "r²SCAN+rVV10": -4.424, "PBEsol": -4.523, "RPBE": -3.453}, {"member": "Rh(100)", "note": "Its own record lists a doubt.", "PBEsol": -6.075, "r²SCAN+rVV10": -6.02, "RPBE": -4.922}, {"member": "Pd(100)", "note": "Its own record lists a doubt.", "PBEsol": -6.124, "r²SCAN+rVV10": -5.949, "RPBE": -4.908}, {"member": "Ag(100)", "r²SCAN+rVV10": -3.788, "PBEsol": -3.995, "RPBE": -2.871}, {"member": "Ir(100)", "r²SCAN+rVV10": -6.154, "PBEsol": -6.149, "RPBE": -5.036}, {"member": "Pt(100)", "note": "Its own record lists a doubt.", "r²SCAN+rVV10": -6.127, "PBEsol": -6.128, "RPBE": -5.014}, {"member": "Au(100)", "r²SCAN+rVV10": -4.409, "PBEsol": -4.596, "RPBE": -3.474}], "agreement": {"margin": 0.02, "all methods": {"on_each_member's_sign": {"agree": 9, "disagree": 0}, "on_each_pair's_order": {"agree": 33, "disagree": 1, "too_close_to_tell": 2}}, "r²SCAN+rVV10 against RPBE": {"on_each_member's_sign": {"agree": 9, "disagree": 0}, "on_each_pair's_order": {"agree": 34, "disagree": 0, "too_close_to_tell": 2}, "mean_difference": -0.995, "mean_absolute_difference_as_percent_of_the_mean_size": 23.5, "mean_absolute_difference_in_changes_between_members_as_percent_of_their_mean_size": 12.7}, "PBEsol against RPBE": {"on_each_member's_sign": {"agree": 7, "disagree": 0}, "on_each_pair's_order": {"agree": 19, "disagree": 0, "too_close_to_tell": 2}, "mean_difference": -1.13, "mean_absolute_difference_as_percent_of_the_mean_size": 26.7, "mean_absolute_difference_in_changes_between_members_as_percent_of_their_mean_size": 4.8}}}]}